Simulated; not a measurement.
{"formula": "La4Ir2Ge", "space_group": "I-42d", "property": "Mössbauer parameters", "of": {"nucleus": "193Ir"}, "method": {"name": "r²SCAN", "program": "dft", "known_error": "These runs use's own PAW data, which differ from the ground state's."}, "notes": ["Spin–orbit coupling is left out, which can move the gradients at and beside Ir. In our tests it moved some heavy elements' by next to nothing, and Bi's in Bi₂Se₃ by over half."], "structure": {"cell": {"a": 9.262, "c": 8.891}, "sites": [["La", "16e", 0.0566, 0.1854, 0.323], ["Ir", "8d", 0.3836, 0.25, 0.125], ["Ge", "4a", 0, 0, 0]], "relaxed_in": "r²SCAN", "starting_structure": "a calculated one from the Alexandria database"}, "values": {"sites": {"Ir": {"isomer_shift_mm_per_s": 3.03, "quadrupole_splitting_mm_per_s": -4.85, "Vzz_1e21_V_per_m2": -31.2, "asymmetry": 0.23, "Vzz_axis": "at right angles to c"}}}, "ground_state": {"method": "r²SCAN", "program": "dft", "energy_above_hull_meV_per_atom": 66, "magnetic_order": "none"}, "notes_on_the_results": {"notes": ["The parameters are for atoms at rest. Velocities are for the γ ray of 73 keV. The splitting has the sign of eQVzz, for the ground level's tabulated quadrupole moment Q of +751 mb (Stone, IAEA, INDC(NDS)-0833, 2021).", "By Löwdin's projections in the DFT code, Ir's d orbitals hold 8.17 electrons, and dxy + dx²−y² − (dxz + dyz)/2 − dz² is −0.06, with z along the axis of Vzz. These counts move charge from anions to cations, so they compare only between sites with like neighbours, and to about 0.03 electron. A positive imbalance makes Vzz more positive, but uneven p orbitals, which aren't counted, often outweigh it.", "The isomer shift is against Ir metal, from the density at the nucleus by a straight line that is fitted to the measured shifts of 7 sites. So few sites make the known error itself unsure, and five of them are complex ions, which we calculated in salts of our own choice."]}, "run_times": {"this_property": ["r²SCAN single point with electric field gradients (14 atoms, 8×8×8 k-mesh): 86 s on 4 vCPUs (Intel Xeon).", "r²SCAN single point with electric field gradients on a coarser k-mesh as a check (14 atoms, 256 k-points): 2.2 min on 4 vCPUs (Intel Xeon).", "r²SCAN single point (14 atoms, 256 k-points): 86 s on 4 vCPUs (Intel Xeon).", "Together these used 20 vCPU-minutes."]}}